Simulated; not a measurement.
{"formula": "La2Cu2Zn15", "space_group": "R-3m", "property": "relaxed structure and formation energy", "method": {"name": "r²SCAN", "program": "dft", "known_error": "On alloys and other crystals with few anions or none in our tests, it missed measured formation enthalpies by 0.05 eV per atom and volumes by 1.5% on average. Its competing phases and elements may have used any of our builds. Put on one zero, their energies agreed within 0.13 meV per atom in nine of ten, but about one magnetic run in fifty ended in another state."}, "notes": ["A learned potential took the relaxation's first steps, and DFT finished it. No distortion of lower symmetry was looked for, except any that an order of spins or orbitals brings, so the crystal may be unstable against one.", "The hull is built from a list of measured and predicted phases of these elements, in the same method. Most of those were relaxed by a learned potential and then loosely by DFT, which in a few left the potential's cell as it was.", "In our tests the cohesive energies of 22 transition metals missed by 0.4 eV per atom on average, and a compound carries its elements' errors in proportion.", "The states at the Fermi level are averaged over about 0.1 eV.", "A label such as Zn1 counts that element's sites, in the structure's order.", "The formation energy is relative to double hcp La, fcc Cu and hcp Zn.", "Our list of phases has no other structure of this formula, so none was compared."], "values": {"formation_energy_eV_per_atom": -0.272, "energy_above_hull_meV_per_atom": 34, "cohesive_energy_eV_per_atom": 2.26, "band_gap_eV": 0.0, "states_at_fermi_level_per_eV_per_atom": 0.38, "unenhanced_sommerfeld_coefficient_mJ_per_K2_per_mol_of_atoms": 0.89, "density_g_per_cm3": 7.55, "volume_Å3_per_atom": 16.03, "magnetic_order": "none", "dimensions_of_bonding": 3, "is_polar": false, "nearest_neighbours_Å": {"Zn–Zn": 2.53, "Cu–Cu": 2.61, "La–Cu": 3.14}, "neighbours": {"La": "1 Cu at 3.14 Å and 18 Zn at 3.24 to 3.44 Å", "Cu": "1 Cu at 2.61 Å, 12 Zn (3 at 2.73, 3 at 2.79 and 6 at 2.85 Å) and 1 La at 3.14 Å", "Zn1": "8 Zn (4 at 2.56 and 4 at 2.59 Å), 2 Cu at 2.73 Å and 2 La at 3.43 Å [icosahedron]", "Zn2": "8 Zn at 2.53 to 2.83 Å, 2 Cu at 2.85 Å and 2 La at 3.24 Å [distorted icosahedron]", "Zn3": "8 Zn (4 at 2.59, 2 at 2.69 and 2 at 2.83 Å), 1 Cu at 2.79 Å and 3 La (1 at 3.26, 1 at 3.34 and 1 at 3.44 Å) [distorted icosahedron]"}, "lowest_mixture_of_other_formulas": [{"formula": "LaCu2Zn9", "space_group": "I4_1/amd", "share_of_atoms": 0.632, "formation_energy_eV_per_atom": -0.292, "structure_is_from": "Alexandria"}, {"formula": "La3Zn22", "space_group": "I4_1/amd", "share_of_atoms": 0.263, "formation_energy_eV_per_atom": -0.314, "structure_is_from": "the Materials Project"}, {"formula": "LaZn4", "space_group": "Cmcm", "share_of_atoms": 0.105, "formation_energy_eV_per_atom": -0.372, "structure_is_from": "the Materials Project"}], "energy_above_that_mixture_meV_per_atom": 34}, "structure": {"cell": {"a": 8.953, "c": 13.164}, "sites": [["La", "6c", 0, 0, 0.3374], ["Cu", "6c", 0, 0, 0.099], ["Zn", "9d", 0.5, 0, 0.5], ["Zn", "18f", 0.2827, 0, 0], ["Zn", "18h", 0.1662, 0.8338, 0.489]], "relaxed_in": "r²SCAN", "before_relaxation": {"source": "a calculated one from the Alexandria database", "space_group": "R-3m", "cell": {"a": 9.075, "c": 13.321}, "sites": [["La", "6c", 0, 0, 0.3372], ["Cu", "6c", 0, 0, 0.0989], ["Zn", "9d", 0.5, 0, 0.5], ["Zn", "18f", 0.2846, 0, 0], ["Zn", "18h", 0.1654, 0.8346, 0.487]]}}, "notes_on_the_results": {"notes": ["The relaxed crystal is itself among the listed phases, one from Alexandria.", "No lower state came from starting with parallel spins."]}, "run_times": {"relaxation_and_ground_state": ["The learned potential PET-MAD, first guess at the structure, which DFT may not use (19 atoms): 10 s on 4 vCPUs (AMD EPYC).", "r²SCAN single point, 2 runs (19 atoms): 16 s (112 k-points, light settings) and 24 s (32 k-points, spin-polarised) on 4 vCPUs (AMD EPYC).", "r²SCAN single point, 3 runs (19 atoms): from 9 s (112 k-points, spin-polarised, light settings) to 12 s (400 k-points) on 16 vCPUs (AMD EPYC), summing to 31 s.", "r²SCAN relaxation (19 atoms, 175 k-points, 5 steps): 14 s on 16 vCPUs (AMD EPYC).", "r²SCAN single point with band energies (19 atoms, 175 k-points, bands at 98 k-points): 22 s on 16 vCPUs (AMD EPYC).", "Together these used 21 vCPU-minutes."]}}